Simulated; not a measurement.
{"formula": "Pr(OH)3", "space_group": "P6_3/m", "property": "electronic permittivity and Born charges", "method": {"name": "HSE06 perturbation theory, with the ions held, on the structure from r²SCAN", "program": "our DFT code", "known_error": "In our tests of HSE06 on 19 crystals without moments, the electronic permittivity was typically 2% from the measured one, and at worst 35% too low, but no tested crystal was molecular or hydrogen-bonded or had 4f in the core."}, "notes": ["The indices and the reflectance, at normal incidence, hold well below the gap and above the vibrations, and the polarisability is by Clausius and Mossotti's relation. A single permittivity is a mean over directions, and the single index and the reflectance follow from the mean electronic permittivity. The principal indices are listed lowest first, and the birefringence is their spread.", "Tensors have x along a and y in the plane of a and b, and a Born tensor is that of the atom at its site's listed position, with a row for each direction of the field.", "The structure's stability wasn't tested in HSE06.", "The remaining notes are on the crystal's structure and ground state.", "Pr is calculated as trivalent, with its 4f electrons held in the core, so their moment and levels are left out. Its PAW file is pslibrary's, regenerated with an added f projector that was set by agreement with VASP.", "Pr's filled 4f level can really lie above the anions' bands, and narrow the gap greatly.", "The gap in r²SCAN is usually too narrow, unless a real 4f level lies inside it."], "caution": "The crystal's structure or ground state is in some doubt; see the notes after the results.", "structure": {"cell": {"a": 6.494, "c": 3.773}, "sites": [["Pr", "2c", "1/3", "2/3", 0.25], ["O", "6h", 0.3921, 0.0819, 0.25], ["H", "6h", 0.2749, 0.1313, 0.25]], "relaxed_in": "r²SCAN", "starting_structure": "a calculated one from the Materials Project"}, "values": {"electronic_permittivity": 3.01, "refractive_index": 1.74, "principal_refractive_indices": [1.718, 1.718, 1.77], "birefringence": 0.053, "reflectance_below_the_gap": 0.072, "electronic_polarisability_Å3_per_formula_unit": 6.6, "electronic_permittivity_tensor": [[2.95, 0, 0], [0, 2.95, 0], [0, 0, 3.13]], "born_charges_e": [{"site": "Pr", "mean": 3.71, "tensor": [[3.57, -0.02, 0], [0.02, 3.57, 0], [0, 0, 3.99]]}, {"site": "O", "mean": -1.58, "tensor": [[-1.07, -0.06, 0], [-0.04, -1.89, 0], [0, 0, -1.77]]}, {"site": "H", "mean": 0.34, "tensor": [[0.19, -0.01, 0], [-0.04, 0.38, 0], [0, 0, 0.44]]}]}, "ground_state": {"method": "r²SCAN", "program": "our DFT code", "energy_above_hull_meV_per_atom": 0, "magnetic_order_without_4f_moments": "none"}, "notes_on_the_results": {"notes": ["The remaining notes are on the crystal's structure and ground state.", "Learned potentials relaxed some other structures of this formula and put them higher, and DFT didn't calculate them, so one may still be lower."]}, "run_times": {"this_property": ["Our DFT code, HSE06 single point (14 atoms, 36 k-points): 16 s on 16 vCPUs (AMD EPYC).", "Our DFT code, HSE06 DFPT permittivity and Born charges with their ground state (14 atoms, 36 k-points, 4×4×4 k-mesh for the field's response in a reduced basis, 288-point k-mesh for the sum of the electric susceptibility, 16-point k-mesh for the exact exchange in that response): 8.9 min on 16 vCPUs (AMD EPYC).", "Together these used 2.5 vCPU-hours."]}}